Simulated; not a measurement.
{"series": "C in place of O in the middle of the oxide, for monoclinic HfO₂ between electrodes, by the electrode", "what_changes": "the electrode", "about": "These values are gathered from the members' own records, and the series may have further members that aren't given here. A pair of members is compared in the methods that have both. The methods disagree on it if two put it in opposite orders, each by more than any stated margin, and it's otherwise too close to tell if one is within that margin. Signs are counted likewise. A percentage is null where the mean size is within the margin. Agreement between methods doesn't show that they're right.", "quantities": [{"quantity": "the formation energy at the electrode's Fermi level, with atoms from their elements, in eV", "methods_and_checks": ["Plane-wave PAW DFT, with waves that fade out about a cutoff of 510 eV and end at 561, a shifted 2×2×1 k-mesh and 0.2 eV of Gaussian smearing, extrapolated to none. The meta-GGA r²SCAN relaxed all the atoms, and so did the screened hybrid HSE06 for a defect that was put over 3.5 Å into the oxide. The other values, with the meta-GGA LAK's and the GGA PBEsol's, are single points on r²SCAN's structures. Each functional's last run had a search for lower electronic states, and a free spin unless a note says otherwise. A hybrid gives the oxide the widest gap of these, and is the least suited to the metal. Against 10 measured barriers for electrons, in stacks with stoichiometric interfaces, HSE06 was 1.34 eV off on average (42% of their size), mostly too low. That failed our check, as it did no better between like cases than predicting no change. Against 8 measured barriers for electrons, in stacks with oxidised interfaces, HSE06 was 0.80 eV off on average (25% of their size), mostly too low. That failed our check, as it did no better between like cases than predicting no change. A defect's shift of the barrier had the measured sign in 9 of 9 cases in HSE06, as a median over sites, though 7 of those medians were under 0.1 eV. No formation energy or size of a shift was checked. The members also differ in their sites' own bonding. Each stack has its own density, of 6 to 11 × 10¹³ defects per cm², and no energy is corrected to a lone defect."], "members": [{"member": "Mo(110) with 5.6 more O per nm², on the oxide's (010) face, 10.0 Å from the electrode's outer plane at interface 1, in the monoclinic HfO₂, where O154 had three Hf", "note": "Its charge state is −2 in HSE06, LAK and r²SCAN. In HSE06 the bonding also changed over 5 Å from the defect (Mo71–O77), which is particular to this model, and the bands' shifts include that dipole. By a continuum model that is good to about a factor of two, with a charge of −2 its periodic copies raise the formation energy by roughly 0.3 eV, against a lone defect's between the same electrodes.", "HSE06": 8.31, "LAK": 8.6, "r²SCAN": 8.28}, {"member": "Mo(110), on the oxide's (010) face, 9.8 Å from the electrode's outer plane at interface 1, in the monoclinic HfO₂, where O155 had three Hf", "note": "Its charge state is −2 in HSE06, LAK and r²SCAN. By a continuum model that is good to about a factor of two, with a charge of −2 its periodic copies raise the formation energy by roughly 0.3 eV, against a lone defect's between the same electrodes.", "HSE06": 7.98, "LAK": 8.21, "r²SCAN": 7.93}, {"member": "TiN(001) with 3.7 more O per nm², on the oxide's (010) face, 9.9 Å from the electrode's outer plane at interface 1, in the monoclinic HfO₂, where O198 had three Hf", "note": "Its charge state is −1 in HSE06, LAK and r²SCAN. In HSE06 charge −2 is only 0.03 eV higher, and may well be the lower for a lone defect. ", "HSE06": 8.86, "LAK": 9.1, "r²SCAN": 9.0}, {"member": "TiN(001) with 7.5 more O per nm², on the oxide's (010) face, 9.9 Å from the electrode's outer plane at interface 1, in the monoclinic HfO₂, where O197 had three Hf", "note": "Its charge state is −1 in HSE06, LAK and r²SCAN. In HSE06 the spins of far atoms differ from the clean stack's, which adds noise to that energy.", "HSE06": 9.12, "LAK": 9.41, "r²SCAN": 9.31}, {"member": "TiN(001), on the oxide's (010) face, 9.3 Å from the electrode's outer plane at interface 1, in the monoclinic HfO₂, where O198 had three Hf", "note": "Its charge state is −2 in HSE06, LAK and r²SCAN. In HSE06 and r²SCAN the bonding also changed over 5 Å from the defect (O138–Hf153 and Hf153–O169), which is particular to this model, and the bands' shifts include that dipole. Atoms there moved by up to 1.0 Å, so in another cell the energy could differ by half an eV or more. By a continuum model that is good to about a factor of two, with a charge of −2 its periodic copies raise the formation energy by roughly 0.3 eV, against a lone defect's between the same electrodes. The clean oxide has filled states of its own in its gap, 0.6 eV under the Fermi level in r²SCAN. The electrode has drawn O outwards, so that the oxide's outer layers are rebuilt and have O vacancies of their own. ", "HSE06": 6.8, "LAK": 7.25, "r²SCAN": 7.16}, {"member": "Ti₃AlC(001), on the oxide's (001) face, 9.2 Å from the electrode's outer plane at interface 1, in the monoclinic HfO₂, where O180 had three Hf", "note": "Its charge state is −2 in HSE06, LAK and r²SCAN. In r²SCAN the bonding also changed over 5 Å from the defect (Hf265–O270), which is particular to this model, and the bands' shifts include that dipole. By a continuum model that is good to about a factor of two, with a charge of −2 its periodic copies raise the formation energy by roughly 0.2 eV, against a lone defect's between the same electrodes. With a free spin HSE06 makes a false magnet of this electrode (0.12 μB on its average atom), so its values here have no spin. In LAK and r²SCAN the spins of far atoms differ from the clean stack's, which adds noise to that energy.", "HSE06": 6.06, "LAK": 6.48, "r²SCAN": 6.26}], "agreement": {"margin": 0.05, "all methods": {"on_each_member's_sign": {"agree": 6, "disagree": 0}, "on_each_pair's_order": {"agree": 15, "disagree": 0}}, "LAK against HSE06": {"on_each_member's_sign": {"agree": 6, "disagree": 0}, "on_each_pair's_order": {"agree": 15, "disagree": 0}, "mean_difference": 0.32, "mean_absolute_difference_as_percent_of_the_mean_size": 4.1, "mean_absolute_difference_in_changes_between_members_as_percent_of_their_mean_size": 7.5}, "r²SCAN against HSE06": {"on_each_member's_sign": {"agree": 6, "disagree": 0}, "on_each_pair's_order": {"agree": 15, "disagree": 0}, "mean_difference": 0.135, "mean_absolute_difference_as_percent_of_the_mean_size": 2.1, "mean_absolute_difference_in_changes_between_members_as_percent_of_their_mean_size": 12.8}}}]}